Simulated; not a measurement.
{"fragment": "AlH(N(CH3)2)2", "formula": "AlC4H13N2", "face": "Al₃Sc(111)", "about": "Part of a network of reactions for the thermal atomic layer deposition of Al3Sc on itself. The slab was cut from the crystal at rev-vdW-DF2's lattice (a = 4.094 Å), and is 7.3 Å thick, with its lowest 50% of atoms held and Al and Sc outermost. In rev-vdW-DF2 it had the lowest surface energy of 9 endings of 5 low-index faces that aren't polar, each in its smallest cell, at chemical potentials midway between those of the film's equilibria with its two neighbouring solids. In rev-vdW-DF2's tests of this slab with Cl, CO and an adatom, a finer k-mesh than the energies' moved an energy of adsorption by up to 0.03 eV (2.3%), a wider cell (where the site was the same) by 0.04 eV (2.8%), and more held layers by 0.11 eV (7.6%), where the percentages are of those energies' mean size.", "method": "Plane-wave PAW DFT. rev-vdW-DF2 made the structures and vibrations, from starts that learned potentials proposed, and r²SCAN+rVV10, optB88-vdW and RPBE are single points on those structures. optB88-vdW is close kin to rev-vdW-DF2, so their agreement shows little, and RPBE has no dispersion, so it binds large fragments too weakly. A star marks what is adsorbed. Each fragment is alone in its cell on a clean face, where a film that grows is crowded and rough. Energies are electronic, with no zero-point energy unless they say so. The slab is Al48Sc16, with its lowest 32 atoms held, in a cell of 1.16 nm² by 25 Å, with a dipole correction. Its k-mesh is 2×2 shifted for structures and 3×3 shifted for energies, which are extrapolated from a Gaussian smearing of 0.2 eV. Each energy had a search for lower electronic states. rev-vdW-DF2's also tested for a magnet, and the other methods have spin only where it found one. Free molecules and solids were relaxed in rev-vdW-DF2 too, in cells and meshes of their own, and each method has one cutoff for them and the slab. Atoms count as bonded within 1.22 times the sum of their covalent radii plus 0.1 Å, and hollows of different stacking aren't told apart. Wavenumbers are with the slab held still, so by the reduced mass the stretch of a bond to one of its atoms is too low, by up to about half where that atom is much the lighter.", "search": "The learned potential PET-MAD relaxed 112 starts, which were made by docking it at random sites. It then tried 96 changes to the lowest. Another learned potential relaxed 144 more starts. DFT relaxed 5 of the proposed structures.", "known_errors": ["Against 9 binding energies of H, O and small molecules on Ru, Rh and Ir, derived from measurements, the mean absolute error was 0.33 eV (29% of the mean size) in rev-vdW-DF2, 0.49 (43%) in r²SCAN+rVV10, 0.33 (29%) in optB88-vdW and 0.29 (25%) in RPBE. In rev-vdW-DF2, all of them were too strong. RPBE's error is mostly that of NH₃ and two alkanes, which it binds too weakly or not at all. In rev-vdW-DF2, 7 differences between them of over 0.2 eV (0.61 on average) were 25% off, and 100% had the right sign. So rev-vdW-DF2 missed our pass mark (0.2 eV and 25%, with differences under 50% off and 85% right in sign). Trends between faces are barely tested. No measured case had a halogen, a precursor or a large ligand, or was on Mo or a compound.", "In all 26 whole reactions that were checked against tabulated enthalpies (of metal halides, carbonyls and RuO₄), all four methods put the way from the gaseous precursor to the film too far uphill, by a mean 1.6 to 1.9 eV a molecule (47% to 57% of the mean size). Their spread doesn't show this error, and how it's shared among the steps is unknown.", "A random 75 early fragments were searched again, about three times as hard and from another seed. In rev-vdW-DF2 that found a state over 0.1 eV lower (3% of a mean formation energy) in 6 of them, by at most 0.8 eV. The larger ones among them had had about 50 to 65 starts on PET-MAD, where later ones have 112."], "first_starts_that_became_something_else_on_PET-MAD": {"Al(N(CH3)2)2* + H*": 4}, "adsorption_energy_eV": {"reaction": "AlH(N(CH3)2)2(g) → AlH(N(CH3)2)2*", "rev-vdW-DF2": -2.11, "r²SCAN+rVV10": -2.23, "optB88-vdW": -2.18, "RPBE": -0.93, "range": "1.30 eV, 70% of their mean size (0.12 eV without RPBE)", "signs": "agree"}, "formation_energy_eV": {"reaction": "Al(solid) + 4 CH4(g) + 2 NH3(g) → AlH(N(CH3)2)2* + 4.5 H2(g)", "rev-vdW-DF2": 1.54, "r²SCAN+rVV10": 1.99, "optB88-vdW": 1.2, "RPBE": 3.63, "range": "2.43 eV, 116% of their mean size (0.79 eV without RPBE)", "signs": "agree"}, "desorption": {"about": "Whole, by detailed balance with an ideal gas, assuming that every collision sticks with no barrier, on 15 sites a nm². It may react sooner. The adsorbate's atoms vibrate harmonically on a rigid slab, with imaginary modes and those under 50 cm⁻¹ raised to that, which understates the entropy of what is loosely bound.", "°C": [200, 300, 400], "rev-vdW-DF2_zero_point_change_on_adsorbing_eV": 0.04, "free_energy_of_adsorption_at_10_Pa_eV": {"rev-vdW-DF2": [-0.69, -0.4, -0.12], "r²SCAN+rVV10": [-0.81, -0.52, -0.24], "optB88-vdW": [-0.75, -0.47, -0.18], "RPBE": [0.5, 0.78, 1.07]}, "log10_rate_constant_per_s": {"rev-vdW-DF2": [-3.4, 0.3, 2.9], "r²SCAN+rVV10": [-4.7, -0.8, 2.0], "optB88-vdW": [-4.2, -0.3, 2.4], "RPBE": [9.2, 10.7, 11.8], "range": [13.9, 11.5, 9.8], "range_without_RPBE": [1.3, 1.1, 0.9]}}, "in_rev-vdW-DF2": {"bonded": "Al to 2 Al and 1 Sc; N to 1 Al; H to 1 Sc", "bonds_to_the_slab_Å": {"Al1–Al(s)": [2.72, 2.88], "Al1–Sc(s)": [2.85], "N6–Al(s)": [2.08], "H20–Sc(s)": [2.04]}, "own_bonds_Å": {"Al1–N6": 1.95, "C2–N6": 1.48, "N6–C7": 1.48, "Al1–N15": 1.81, "C11–N15": 1.45, "N15–C16": 1.45, "Al1–H20": 1.67}, "bader_charge_e": -0.48, "bader_charges_e": {"Al1": 1.95, "C2": 0.29, "N6": -1.49, "C7": 0.28, "C11": 0.36, "N15": -1.39, "C16": 0.34}, "work_function_eV": {"clean": 4.43, "with_it": 3.93}, "d_band_centre_of_the_bonded_atoms_when_clean_eV": 1.95, "largest_move_of_a_slab_atom_Å": 0.41, "wavenumbers_cm-1": "45 57 63 88 91 137 148 164 168 184 224 232 253 274 296 299 347 369 444 508 564 629 887 966 1015 1044 1054 1074 1075 1090 1120 1134 1152 1203 1250 1380 1394 1407 1414 1416 1421 1424 1435 1436 1446 1451 1464 1528 2834 2837 2876 2882 2883 2893 2941 2948 2980 2990 2992 2994", "poses_and_their_eV_above_it_on_the_structures_mesh": [["Al to 2 Al and 1 Sc; N to 1 Al; H to 1 Sc", 0.0], ["Al to 2 Al and 1 Sc; N to 1 Al; H to 1 Sc", 0.04], ["Al to 2 Al and 1 Sc; N to 1 Al; N to 1 Sc", 0.1]], "structure_Å": "Al1 0.00 0.00 2.20; C2 -1.63 2.25 3.12; H3 -0.87 2.90 2.67; H4 -1.40 2.12 4.19; H5 -2.61 2.77 3.04; N6 -1.69 0.94 2.43; C7 -2.70 0.11 3.12; H8 -2.76 -0.89 2.66; H9 -3.70 0.58 3.04; H10 -2.45 0.00 4.19; C11 1.75 1.32 4.08; H12 1.81 1.28 5.19; H13 2.78 1.52 3.70; H14 1.13 2.19 3.82; N15 1.20 0.09 3.54; C16 2.05 -1.05 3.84; H17 2.14 -1.20 4.93; H18 3.08 -0.91 3.44; H19 1.64 -1.97 3.40; H20 -0.50 -1.55 1.83; Sc(s) -0.41 -1.46 -0.21; Al(s) 1.02 1.07 -0.09; Al(s) -1.94 1.11 0.38"}, "run_times": ["a search for a fragment's poses with the learned potential PET-MAD (84 atoms): 485 s on 16 vCPUs (AMD EPYC).", "relaxations with a learned potential, and not DFT (84 atoms): 34 s on one shared H100.", "rev-vdW-DF2 relaxation of a slab, 6 runs (64 to 84 atoms): 17 to 185 s each on 16 vCPUs (AMD EPYC).", "rev-vdW-DF2 single point on a slab, with a search for lower electronic states, 3 runs (64 to 84 atoms): 14 to 127 s each on 16 vCPUs (AMD EPYC).", "r²SCAN+rVV10 single point on a slab, with a search for lower electronic states, 2 runs (64 to 84 atoms): 59 to 71 s each on 16 vCPUs (AMD EPYC).", "optB88-vdW single point on a slab, with a search for lower electronic states, 2 runs (64 to 84 atoms): 22 to 23 s each on 16 vCPUs (AMD EPYC).", "RPBE single point on a slab, with a search for lower electronic states, 2 runs (64 to 84 atoms): 12 to 31 s each on 16 vCPUs (AMD EPYC).", "rev-vdW-DF2 force constants of an adsorbate by finite differences in the DFT code, 4 runs (84 atoms): 248 to 1,561 s each on 16 vCPUs (AMD EPYC, Intel Xeon)."]}